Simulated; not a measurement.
{"formula": "PbTe", "space_group": "Fm-3m", "property": "phonon-limited carrier mobility", "of": {"carriers": "electrons"}, "method": {"name": "An attempt at the iterated Boltzmann equation with all phonons and electron–phonon matrix elements in PBEsol at the structure given, dipoles and quadrupoles included, on bands that our own script fitted to HSE06's, with spin–orbit coupling in the bands but not in the permittivities", "program": "ABINIT 10.8.3, and our DFT code for HSE06's bands"}, "notes": ["Spin–orbit coupling, which the permittivities lack, can bring the bands' edges up to about 1 eV closer with so heavy an element, so the electronic permittivity may be too low.", "The remaining notes are on the crystal's structure and ground state.", "The ground state's two gaps alone don't show whether spin–orbit coupling has inverted the bands.", "Without spin–orbit coupling, the gap in r²SCAN+rVV10 of a compound of Pb, Bi or Po can be far wider than the real one, as it is in PbTe and Bi₂Te₃.", "With spin–orbit coupling a gap in r²SCAN+rVV10 is usually too narrow, unless the bands are inverted, so it needn't be nearer the real one than the gap without."], "caution": "Some of these results are doubtful; see the notes after them.", "values": {"drift_mobility_300K_cm2_per_V_s": null}, "structure": {"cell": {"a": 6.492}, "sites": [["Pb", "4a", 0, 0, 0], ["Te", "4b", 0.5, 0.5, 0.5]], "relaxed_in": "r²SCAN+rVV10", "starting_structure": "a measured one from the Crystallography Open Database"}, "measured": ["The measured electron mass is 0.024 mₑ, the transverse mass, at 4 K (quoted by Egerton, thesis, 1968).", "The measured electronic permittivity is 33, from the infrared refractive index (quoted by Egerton, thesis, 1968).", "The measured electron mobility is 1600 cm²/(V s), at 295 K, by the Hall effect, on a single crystal (quoted by Egerton, thesis, 1968).", "Defects scatter too, so a real sample's value tends to lie below a perfect crystal's."], "ground_state": {"method": "r²SCAN+rVV10", "program": "our DFT code", "energy_above_hull_meV_per_atom": 0, "magnetic_order": "none"}, "notes_on_the_results": {"notes": ["No value is given, since with spin–orbit coupling, PBEsol leaves only 0.16 eV between the valence and conduction states at the band edge, and may even have them in the wrong order. The valleys that are named are PBEsol's, so their places and number may be wrong, above all if it inverts the bands.", "The run's numbers follow all the same, and may be far off. Its mobility at 300 K came out at 4,400 cm²/(V s).", "The electrons lie in four valleys at L.", "Averaged over the electrons at 300 K, their conductivity mass is 0.047 mₑ and their density-of-states mass, for all the valleys together, 0.16 mₑ. The mobility and that conductivity mass imply that they lose their momentum every 120 fs.", "With PBEsol's gap widened by 0.27 eV, and without spin–orbit coupling, the electronic permittivity is 25.7 and the static one 301.4. The difference between their inverses, 0.036, and the polar phonons' energy set how strongly those of long wavelength scatter. The highest phonon has 14 meV. At shorter wavelengths the scattering keeps more of PBEsol's own screening.", "With a third as many wavevectors for the carriers, the mobility is 17% lower, so a finer mesh would probably raise it further."], "on_the_method": {"known_error": "It leaves out defects, dopants, polarons and two-phonon scattering, and our tests, in which ten mobilities came out 0.7 to 3.2 times those measured, had no run that failed a check, as this one did."}}, "run_times": {"this_property": ["ABINIT, PBEsol search for band valleys with its ground state (2 atoms, bands with spin–orbit coupling): 66 s on 32 vCPUs (Intel Xeon).", "ABINIT, PBEsol DFPT electron–phonon coupling with its ground state and iterative Boltzmann mobilities (2 atoms, 4×4×4 q-mesh, k-meshes up to 114×114×114 near the band edge, bands with spin–orbit coupling): 28 min on 32 vCPUs (AMD EPYC)."]}}